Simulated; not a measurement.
{"material": "amorphous Al₄₂Y₃₂Hf₂₆ oxynitride with 35% N", "nominal_atomic_percent": {"Al": 17.59, "Hf": 10.89, "N": 20.34, "O": 37.77, "Y": 13.4}, "how_its_cells_were_made": "The learned potential PET-MAD-S 1.6 cooled 6 melts of about 98 atoms (starting temperature 4200 to 4500 K) at 91 to 99 K/ps, with its pressure corrected to DFT's, to 45% of their starting temperature, and then to 300 K in a few ps. VASP, in r²SCAN+rVV10 without spin, then relaxed each glass's atoms and volume at 0 K. Springs kept the hot anions from pairing. So fast a quench leaves more disorder than a real glass has, and the composition may really crystallise or unmix.", "cell": "Number 1 of 6. One cell's values scatter about the glass's.", "atoms_in_the_cell": {"Al": 17, "Hf": 11, "N": 20, "O": 37, "Y": 13}, "structure": {"method": "A learned potential's quench, last relaxed in r²SCAN+rVV10 by our DFT code.", "cubic_cell_side_angstrom": 10.905, "positions_angstrom": {"Al": [[2.31, 3.93, 1.05], [9.03, 0.16, 7.07], [7.74, 9.17, 8.98], [3.1, 1.05, 0.32], [10.6, 9.0, 7.65], [1.91, 5.17, 3.71], [9.79, 6.5, 8.25], [4.57, 0.1, 4.99], [5.99, 8.53, 4.23], [5.17, 3.27, 6.66], [1.41, 7.68, 3.07], [5.96, 9.79, 7.19], [8.25, 7.25, 2.86], [10.01, 9.42, 4.2], [5.06, 7.55, 9.61], [3.12, 8.78, 7.8], [0.35, 0.47, 9.69]], "Hf": [[6.52, 4.82, 4.01], [3.32, 10.13, 2.57], [6.99, 2.96, 1.31], [3.87, 6.24, 5.36], [2.2, 9.31, 10.64], [10.56, 2.22, 4.96], [9.73, 8.59, 0.44], [9.99, 3.59, 10.13], [8.7, 3.73, 6.88], [4.4, 3.96, 9.78], [7.2, 5.8, 0.26]], "N": [[8.91, 1.74, 6.06], [7.4, 10.73, 7.98], [6.3, 5.28, 1.88], [3.98, 10.29, 0.59], [10.3, 4.15, 5.64], [9.89, 9.75, 6.11], [4.94, 2.55, 8.39], [6.48, 2.85, 3.26], [8.81, 6.86, 1.14], [6.23, 8.28, 8.32], [3.66, 2.78, 0.52], [6.06, 10.0, 5.35], [8.61, 4.08, 0.6], [2.2, 0.46, 9.71], [4.65, 1.86, 5.57], [1.3, 1.88, 6.34], [3.25, 7.95, 9.46], [10.64, 4.99, 8.79], [6.85, 3.84, 6.01], [5.89, 6.78, 4.91]], "O": [[4.19, 10.23, 7.48], [4.4, 4.69, 3.88], [0.47, 6.13, 3.17], [9.29, 8.16, 8.87], [9.85, 9.52, 2.27], [7.97, 9.45, 10.71], [6.93, 1.11, 0.56], [1.95, 5.29, 5.43], [0.66, 4.36, 0.51], [0.74, 8.56, 4.37], [0.22, 10.18, 0.08], [5.77, 7.63, 0.34], [4.63, 8.64, 2.99], [10.62, 1.79, 10.65], [0.57, 7.75, 10.6], [3.15, 5.47, 0.58], [7.07, 8.55, 2.8], [4.48, 4.93, 6.75], [10.07, 2.57, 2.95], [0.07, 7.25, 7.21], [4.91, 0.46, 3.16], [1.48, 9.44, 7.7], [3.0, 10.38, 4.6], [2.07, 3.73, 2.8], [9.09, 7.92, 4.24], [8.59, 2.89, 8.74], [10.2, 10.76, 8.45], [8.42, 5.57, 3.67], [2.05, 8.65, 1.78], [2.59, 4.27, 8.86], [2.85, 6.69, 3.48], [10.8, 0.26, 4.06], [6.3, 3.65, 10.49], [2.11, 0.84, 1.92], [8.51, 5.92, 7.18], [5.54, 5.8, 9.38], [3.55, 7.72, 6.52]], "Y": [[6.95, 1.52, 4.92], [4.51, 6.63, 1.95], [1.26, 4.08, 7.08], [6.21, 9.83, 1.2], [10.25, 6.48, 5.27], [10.8, 0.7, 1.88], [9.96, 4.65, 2.27], [1.21, 10.48, 5.73], [3.18, 1.25, 7.79], [1.62, 6.03, 9.91], [6.86, 1.66, 9.29], [6.36, 6.26, 7.17], [4.09, 2.58, 3.31]]}}, "density": {"method": "The volume that VASP's r²SCAN+rVV10 gave after the learned potential's quench.", "known_error": "It was 4% from the measured density (root mean square) in 45 oxide glasses and dense films.", "g_per_cm3": 5.7}, "thermal_conductivity": {"method": "Calculated by the harmonic theory of Allen and Feldman, in r²SCAN+rVV10 without spin, by our plane-wave PAW DFT code. That relaxed the cell's atoms again at its volume, to 0.003 eV/Å, and found its force constants by perturbation theory, at 500 eV and Γ. They were interpolated to 4×4×4 wavevectors, with the long-ranged forces of the Born charges. A mode's diffusivity sums its couplings to the others by the heat flux, and we gave that sum's delta function a Gaussian's standard deviation of 1.2 meV, which is four spacings of the lower half of the modes. The modes have Bose–Einstein statistics, and the structure is frozen at every temperature. Anharmonicity, the long free paths of sound waves, any electrons' heat and a film's interfaces are left out.", "known_error": "It usually reads low, and it failed its check on films. For about 55 bulk oxide glasses at room temperature, it gave a median 0.8 of the measured value, and 0.65 to 1.1 for eight in ten. About a quarter of those were measured as diffusivities, which we multiplied by our own heat capacities. For 19 oxide and nitride films the median was 0.8 too, but that range was 0.5 to 1.6, and it predicted the changes between one laboratory's films no better than assuming none. In–Zn and In–Ga–Zn oxides read 0.45 to 0.75, and no oxide of Hf or Zr could be checked. Other temperatures are nearly unchecked, and the cold values can be much lower still, as Si₃N₄'s was at 100 K.", "at_300_k_w_per_m_k": 0.803, "along_x_y_and_z_at_300_k_w_per_m_k": [0.811, 0.817, 0.78], "by_temperature_w_per_m_k": {"100 K": 0.374, "150 K": 0.529, "200 K": 0.649, "250 K": 0.738, "300 K": 0.803, "400 K": 0.886, "500 K": 0.934, "600 K": 0.962}}, "dielectric_response": {"method": "Perturbation theory in r²SCAN+rVV10 by our DFT code, on a shifted 2×2×2 mesh, with the ions' part from the harmonic modes at Γ. One soft mode can dominate that part in a cell.", "known_error": "These weren't themselves checked against measurements. In 356 oxide cells both constants were a median 2% above those of a method in VASP, whose static constant erred by about 25% against measured oxides. That one was 1.6 to 1.8 times too high for five of nine films with much La or Zr, and only 0.4 to 0.6 of the four highest measured constants, those of Nb₂O₅, SrTa₂O₆, LaLuO₃ and a bismuth borate.", "electronic_dielectric_constant": 4.33, "static_dielectric_constant": 15.5, "mean_born_charges_e": {"Al": 2.69, "Hf": 4.4, "N": -2.78, "O": -2.35, "Y": 3.71}}, "run_times": ["r²SCAN+rVV10 relaxation, perturbation theory with a field and Allen–Feldman sums in our DFT code (98 atoms): 535 s on 16 vCPUs (AMD EPYC)."]}